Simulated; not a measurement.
{"formula": "K3Pm2YSe6", "space_group": "C2/m", "property": "refractive index and optical absorption", "method": {"name": "r²SCAN+rVV10 by independent particles, moved to HSE06's gap, without excitons, local fields, phonons or spin–orbit coupling", "program": "our DFT code", "known_error": "We have no test with 4f electrons held in the core, and in our tests on 54 other crystals with direct gaps over 1.2 eV, it missed the refractive index measured below the gap by 3% on average."}, "notes": ["The 4f electrons of Pm are held in the core, so every transition from or to them is missing, and the real crystal can absorb light below these onsets.", "The onsets share the error of HSE06's gap. In our tests on six semiconductors with 4f electrons in the core, HSE06's gap was narrower than the measured one, mostly an edge of absorption, by 0.35 eV on average and by up to 0.6.", "Coordinates of k are in the reciprocal axes of the conventional cell.", "The remaining notes are on the crystal's structure and ground state.", "Pm is calculated as trivalent, with its 4f electrons held in the core, so their moment and levels are left out. Its PAW file is pslibrary's, regenerated with an added f projector that was set by agreement with VASP.", "The gap in r²SCAN+rVV10 is usually too narrow, but the 4f levels that are left out, above all Pr's and Tb's, can really lie inside a wide gap, and make the real one narrower still."], "values": {"refractive_index_at_long_wavelengths": 2.28, "electronic_permittivity": 5.21, "refractive_index_at_589_nm": 2.43, "refractive_index_at_589_nm_by_polarisation": {"perpendicular to the ab plane": 2.31, "along b": 2.49, "along a": 2.49}, "birefringence_at_long_wavelengths": 0.13, "birefringence_at_589_nm": 0.181, "abbe_number": 10, "onset_of_direct_absorption_at_1_per_μm_eV": 3.36, "onset_above_band_gap_eV": 0.69, "onset_of_direct_absorption_at_10_per_μm_eV": 3.48, "direct_absorption_at_589_nm_per_μm": 0, "efficiency_of_an_ideal_solar_cell_0.5_μm_thick_by_direct_absorption_percent": 1.6}, "structure": {"cell": {"a": 7.357, "b": 12.743, "c": 7.951, "beta": 107.98}, "sites": [["K", "2a", 0, 0, 0], ["K", "4g", 0, 0.332, 0], ["Pm", "4h", 0, 0.1665, 0.5], ["Y", "2d", 0, 0.5, 0.5], ["Se", "4i", 0.2432, 0, 0.7115], ["Se", "8j", 0.2341, 0.3363, 0.7112]], "relaxed_in": "r²SCAN+rVV10", "starting_structure": "a calculated one from the Alexandria database"}, "ground_state": {"method": "r²SCAN+rVV10", "program": "our DFT code", "energy_above_hull_meV_per_atom": 2, "magnetic_order_without_4f_moments": "none"}, "notes_on_the_results": {"notes": ["Every transition is moved up by 0.51 eV, which makes the least direct gap 3.14 eV, as in HSE06. The band gap in HSE06 is 2.67 eV, and without phonons nothing is absorbed between the two.", "The transition across r²SCAN+rVV10's least direct gap, at a point near k = (0, 0.85, 0), is forbidden or nearly so: its Kane energy 2|p|²/m is under 0.01 eV. The first transition at that point whose mean Kane energy is 1 eV or more lies 0.40 eV higher.", "Some polarisation reaches 1 per μm at 3.35 eV, and at 3.44 eV all of them do, a spread of 0.08 eV. The first polarisation lies at 3° from a and the last perpendicular to the ab plane, 85° apart.", "Up to 10 eV, the mean ε₂, smoothed by 0.1 eV, has peaks of 8.9 at 4.0 eV, 8.2 at 6.8 eV and 8.2 at 7.4 eV.", "Sunlight (AM1.5G) offers 4.3 mA/cm² above the band gap of 2.67 eV, of which a film 500 nm thick on a mirror, with no reflection at its front, absorbs 0.7 by direct transitions. With only the radiative loss of a perfect absorber with that gap, a film's efficiency would be 1.6%. With so indirect a gap a real film also absorbs with a phonon's help, as silicon does, and could be far more efficient."]}, "run_times": {"this_property": ["Our DFT code, HSE06 single point with band energies (12 atoms, 3×3×3 k-mesh, bands at 7 k-points): 2.4 min on 16 vCPUs (Intel Xeon).", "Our DFT code, r²SCAN+rVV10 single point with independent-particle optics (12 atoms, 48 k-points, 156 bands, k·p interpolation between the k-points): 2.4 min on 4 vCPUs (Intel Xeon).", "Our DFT code, r²SCAN+rVV10 single point with independent-particle optics (12 atoms, 48 k-points, 1 k-point for the optics, 42 empty bands): 57 s on 4 vCPUs (Intel Xeon).", "Together these used 52 vCPU-minutes."]}}